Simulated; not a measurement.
{"material": "amorphous SiO₂/largely crystalline HfO₂ with an oxide layer of 75% Sn and 25% Sr", "family": "dipole layers between amorphous silica and largely crystalline hafnia", "design": {"dopant": "Sr", "codopant": "Sn", "share": 75}, "added_cations_1e14_per_cm2": {"Sn": 5.44, "Sr": 1.81}, "method": "Learned potentials made this structure. NEP89 quenched the two films, and PET-MAD relaxed them, and then, with every mass set to 25 u, melted the middle of the stack at 5000 K, held it at 3200 K for 4.5 ps, cooled it to 1400 K in 9 ps and then to 100 K, and relaxed it. r²SCAN at 500 eV (PAW, Γ point, dipole correction) then relaxed it for up to 12 steps, towards 0.12 eV/Å. Atoms tagged 0 stayed where the potentials put them, and those tagged 2 moved as one body. The undoped stacks' and crystalline oxides' values were calculated beforehand in the DFT code, with the same PAW files. A threshold shift is the vacuum step of a blank, which is the same stack with a layer of HfO₂, less this stack's.", "check_against_measurements": "This method missed its check: for six elements, differences between mean shifts were 0.32 V off, where 0.25 was allowed and predicting no change gives 0.44. That supports a large change's direction, and not its size. The other quantities are unchecked. No measured shift was compared for Sn. Measured with Sr alone, in other stacks: the most negative of five caps of unknown dose (Kirsch et al., Applied Physics Letters, 2008), whose shifts were 0.25 to 0.6 V in size (Sivasubramani et al., VLSI Symposium 2007).", "limits": "There is no silicon channel, gate metal or fixed charge, and the layer was put at the interface by hand. The potentials have no explicit long-range electrostatics. PET-MAD's energies favour large dipoles more than r²SCAN's do, so it probably exaggerates differences between layers. The slab's free faces can set its gap. The melt's height is fixed by an assumed volume for each oxide, which the added thickness mostly repeats.", "note": "This is one small glass. Its step scatters from glass to glass by 0.6 to 1.2 V, depending on the layer, so only the mean of many is a prediction. A state's shares are as the DFT code divides it among the atoms, and another division would give other shares.", "zero_of_the_shifts": "The blank only adds HfO₂ to HfO₂, which should shift nothing, yet its vacuum step lies 0.26 ± 0.05 V from that of the stack with no layer, for an unknown cause. So the zero of these shifts is unsure by about that much, and those from the blank were mostly more negative than the measured ones.", "threshold_shift_of_all_cells_V": {"mean": -0.288, "standard_error": 0.073, "cells": 123, "mean_from_the_stack_with_no_layer": -0.022}, "r2SCAN": {"vacuum_step_hafnia_less_silica_eV": -1.061, "slab_gap_eV": 2.75, "highest_filled_state_shares": {"O": 0.82, "Si": 0.02, "Hf": 0.0, "Sn": 0.16, "Sr": 0.0}, "lowest_empty_state_shares": {"O": 0.59, "Si": 0.01, "Hf": 0.05, "Sn": 0.34, "Sr": 0.02}, "threshold_shift_V": -0.459, "largest_force_left_eV_per_angstrom": 0.062, "dopants": {"Sn": {"effective_coordination_number": 4.61, "oxygen_bond_angstrom": 2.06, "share_of_its_oxygens_on_Si": 0.29, "share_of_its_oxygens_on_Hf": 0.52}, "Sr": {"effective_coordination_number": 5.11, "oxygen_bond_angstrom": 2.574, "share_of_its_oxygens_on_Si": 0.2, "share_of_its_oxygens_on_Hf": 0.7}}, "Si_O_Si_bridges": 42, "oxygens_on_one_Si": 12, "O_O_bonds": 1}, "structure_from_the_learned_potentials": {"cell_angstrom": [10.5, 10.5, 30.0], "elements": "O Si O Si O O O Si O O Si Si O O Si Si O Si O Si O O O O O O Si O O Si Si O Si O O O O O O O O O Si O Si Si Si Si O O O O O O O O Si Si O O O O Si Si O O Si O O O O Si O O Hf O Hf O O O O O O O Hf Hf O Hf O O O O O O O O O O O Hf O Hf O O O Hf Hf O Hf O Hf O O O O Hf O O O O O Hf Hf Hf O Hf O Hf O O O O O Hf Hf O Hf Hf Hf O Hf O Hf O O O O Sn O Sn Sn Sn O O O Sn Sr O Sr O Sn O O O O O", "tags": "1001101011100111000101100011100111001000000110010111100010001011001111101211211111111112221221112222222121112221222121212221111122212112222111221111111111111111111111", "positions_angstrom": [[4.027, 0.391, 14.529], [8.084, 5.656, 6.918], [2.458, 1.23, 8.114], [0.232, 2.622, 13.524], [4.198, 6.215, 10.249], [4.621, 7.228, 5.823], [2.337, 3.04, 10.228], [8.967, 0.831, 7.502], [4.198, 7.352, 12.572], [6.017, 8.542, 11.037], [2.766, 3.487, 11.726], [7.81, 8.662, 7.12], [7.625, 8.585, 8.753], [8.464, 6.834, 10.989], [3.271, 6.486, 11.552], [6.796, 9.371, 9.9], [8.011, 5.58, 8.546], [2.859, 3.557, 6.085], [8.404, 7.239, 6.591], [8.344, 6.662, 12.609], [5.014, 1.647, 7.561], [9.444, 7.551, 13.39], [10.484, 0.54, 11.449], [6.356, 9.006, 6.488], [0.539, 3.223, 8.283], [4.599, 8.04, 8.286], [5.713, 2.361, 11.569], [9.059, 4.384, 10.538], [6.817, 7.005, 13.017], [5.016, 5.669, 6.237], [3.93, 6.607, 8.713], [8.007, 10.254, 10.605], [1.246, 7.359, 9.563], [2.743, 5.059, 12.081], [9.648, 1.973, 6.554], [4.716, 5.544, 7.815], [0.433, 1.086, 14.083], [10.43, 6.488, 9.27], [6.643, 5.344, 6.153], [5.637, 10.237, 9.076], [2.336, 6.854, 8.47], [2.965, 3.714, 7.697], [6.07, 1.26, 8.708], [6.978, 3.279, 11.985], [5.688, 8.055, 12.545], [10.417, 3.417, 6.764], [4.815, 8.59, 6.757], [9.849, 6.464, 17.928], [9.85, 0.458, 8.797], [10.238, 8.821, 10.203], [6.034, 5.006, 18.613], [9.522, 2.743, 12.486], [1.919, 7.25, 11.061], [3.967, 4.629, 5.49], [7.546, 1.38, 8.061], [0.984, 8.976, 9.362], [5.465, 0.354, 13.811], [3.644, 0.997, 6.972], [3.87, 9.921, 6.542], [9.304, 4.615, 6.533], [4.296, 3.046, 12.007], [1.226, 3.705, 5.782], [9.012, 5.847, 9.802], [8.49, 3.855, 11.972], [8.76, 9.914, 6.715], [3.258, 1.998, 5.726], [9.624, 10.374, 10.287], [1.741, 2.825, 12.832], [5.837, 2.226, 9.97], [8.553, 5.107, 13.004], [9.338, 8.91, 16.086], [2.073, 2.758, 8.649], [3.243, 3.336, 18.774], [3.235, 9.119, 22.688], [8.87, 1.45, 19.572], [8.165, 5.548, 20.476], [1.483, 8.005, 22.974], [8.464, 8.073, 20.925], [6.51, 7.926, 19.041], [10.477, 6.12, 16.424], [3.421, 8.821, 18.883], [5.117, 2.163, 17.091], [3.165, 0.948, 19.388], [5.42, 0.287, 20.128], [3.596, 9.829, 20.512], [3.102, 4.306, 20.513], [1.123, 9.263, 14.843], [10.233, 0.092, 24.076], [8.482, 4.189, 24.502], [4.981, 4.189, 24.51], [1.587, 8.575, 20.802], [8.485, 1.384, 24.451], [1.485, 9.443, 24.5], [5.082, 8.372, 20.98], [8.85, 2.992, 20.803], [1.426, 3.016, 20.723], [10.232, 9.119, 22.687], [8.482, 9.441, 24.502], [4.982, 6.632, 24.453], [3.234, 5.339, 24.078], [10.23, 1.342, 22.492], [3.235, 0.088, 24.079], [1.48, 6.633, 24.445], [0.3, 0.439, 19.578], [1.479, 1.385, 24.449], [10.074, 9.179, 20.254], [9.91, 4.745, 20.607], [10.086, 2.528, 18.331], [6.733, 0.09, 24.079], [3.235, 3.869, 22.688], [8.481, 2.754, 22.976], [9.95, 4.959, 18.522], [6.729, 3.87, 22.689], [3.235, 1.342, 22.496], [4.983, 9.44, 24.506], [1.541, 2.027, 18.737], [6.728, 6.593, 22.497], [0.122, 7.601, 18.814], [6.73, 9.121, 22.686], [1.442, 3.743, 16.894], [10.232, 6.592, 22.492], [8.482, 8.005, 22.976], [6.731, 5.338, 24.08], [9.717, 3.619, 16.656], [4.859, 3.18, 20.824], [6.091, 5.23, 16.703], [8.539, 0.071, 20.99], [2.375, 7.145, 19.367], [1.486, 4.191, 24.502], [3.234, 6.592, 22.495], [4.986, 1.383, 24.455], [1.407, 5.579, 20.322], [8.484, 6.63, 24.446], [4.967, 2.059, 19.142], [6.324, 6.26, 20.106], [10.234, 3.867, 22.687], [4.983, 8.002, 22.977], [1.484, 2.754, 22.975], [10.234, 5.339, 24.075], [7.72, 3.993, 16.373], [6.927, 9.421, 20.419], [7.13, 1.798, 18.612], [4.982, 2.752, 22.979], [6.731, 1.344, 22.495], [5.617, 0.908, 12.267], [10.466, 3.567, 14.782], [6.564, 1.251, 14.605], [2.307, 5.389, 16.186], [6.329, 9.998, 16.802], [7.522, 8.49, 17.259], [6.923, 1.429, 16.553], [10.471, 0.142, 15.885], [8.312, 6.713, 17.615], [8.436, 9.673, 18.752], [1.469, 0.936, 16.937], [1.48, 10.258, 12.658], [3.243, 2.332, 15.59], [5.75, 9.236, 13.646], [4.108, 8.83, 16.332], [2.601, 6.86, 17.422], [0.14, 7.531, 14.942], [4.027, 6.038, 19.963], [4.23, 4.768, 15.953], [1.815, 6.46, 14.591], [8.992, 1.528, 16.239], [6.091, 7.186, 16.367]]}, "structure_after_r2SCAN": {"cell_angstrom": [10.5, 10.5, 30.0], "elements": "O Si O Si O O O Si O O Si Si O O Si Si O Si O Si O O O O O O Si O O Si Si O Si O O O O O O O O O Si O Si Si Si Si O O O O O O O O Si Si O O O O Si Si O O Si O O O O Si O O Hf O Hf O O O O O O O Hf Hf O Hf O O O O O O O O O O O Hf O Hf O O O Hf Hf O Hf O Hf O O O O Hf O O O O O Hf Hf Hf O Hf O Hf O O O O O Hf Hf O Hf Hf Hf O Hf O Hf O O O O Sn O Sn Sn Sn O O O Sn Sr O Sr O Sn O O O O O", "tags": "1001101011100111000101100011100111001000000110010111100010001011001111101211211111111112221221112222222121112221222121212221111122212112222111221111111111111111111111", "positions_angstrom": [[4.051, 0.351, 14.412], [8.084, 5.656, 6.918], [2.458, 1.23, 8.114], [0.308, 2.638, 13.426], [4.201, 6.243, 10.251], [4.621, 7.228, 5.823], [2.378, 3.052, 10.212], [8.967, 0.831, 7.502], [4.185, 7.407, 12.566], [6.027, 8.514, 11.007], [2.842, 3.514, 11.695], [7.81, 8.662, 7.12], [7.625, 8.585, 8.753], [8.419, 6.8, 10.947], [3.271, 6.521, 11.555], [6.8, 9.373, 9.896], [8.011, 5.58, 8.546], [2.859, 3.557, 6.085], [8.404, 7.239, 6.591], [8.301, 6.607, 12.557], [5.014, 1.647, 7.561], [9.381, 7.531, 13.303], [10.517, 0.442, 11.453], [6.356, 9.006, 6.488], [0.539, 3.223, 8.283], [4.599, 8.04, 8.286], [5.748, 2.345, 11.528], [9.092, 4.365, 10.488], [6.768, 6.921, 12.969], [5.016, 5.669, 6.237], [3.93, 6.607, 8.713], [8.01, 10.25, 10.604], [1.244, 7.359, 9.562], [2.788, 5.076, 12.062], [9.648, 1.973, 6.554], [4.716, 5.544, 7.815], [0.56, 1.127, 14.002], [10.43, 6.488, 9.27], [6.643, 5.344, 6.153], [5.637, 10.237, 9.076], [2.336, 6.854, 8.47], [2.965, 3.714, 7.697], [6.07, 1.26, 8.708], [7.052, 3.188, 11.956], [5.702, 8.045, 12.518], [10.417, 3.417, 6.764], [4.815, 8.59, 6.757], [9.817, 6.468, 17.688], [9.85, 0.458, 8.797], [10.196, 8.788, 10.124], [6.016, 5.126, 18.346], [9.624, 2.716, 12.357], [1.904, 7.256, 11.063], [3.967, 4.629, 5.49], [7.546, 1.38, 8.061], [0.984, 8.976, 9.362], [5.497, 0.35, 13.709], [3.644, 0.997, 6.972], [3.87, 9.921, 6.542], [9.304, 4.615, 6.533], [4.369, 3.085, 11.984], [1.226, 3.705, 5.782], [9.019, 5.835, 9.784], [8.541, 3.808, 11.913], [8.76, 9.914, 6.715], [3.258, 1.998, 5.726], [9.629, 10.349, 10.28], [1.832, 2.851, 12.795], [5.841, 2.266, 9.928], [8.547, 5.058, 12.947], [9.406, 8.917, 15.908], [2.073, 2.758, 8.649], [3.254, 3.312, 18.564], [3.24, 9.136, 22.458], [8.906, 1.492, 19.385], [8.131, 5.612, 20.219], [1.488, 8.022, 22.744], [8.47, 8.1, 20.7], [6.538, 7.974, 18.782], [10.483, 6.11, 16.211], [3.433, 8.792, 18.66], [5.138, 2.183, 16.923], [3.186, 0.913, 19.184], [5.413, 0.268, 19.945], [3.606, 9.789, 20.284], [3.102, 4.301, 20.288], [1.146, 9.27, 14.615], [10.239, 0.109, 23.847], [8.488, 4.207, 24.273], [4.986, 4.206, 24.28], [1.595, 8.558, 20.565], [8.49, 1.401, 24.222], [1.491, 9.461, 24.271], [5.128, 8.31, 20.732], [8.853, 3.049, 20.583], [1.462, 2.992, 20.515], [10.238, 9.137, 22.458], [8.487, 9.459, 24.273], [4.988, 6.649, 24.223], [3.24, 5.356, 23.849], [10.236, 1.359, 22.262], [3.24, 0.106, 23.85], [1.485, 6.651, 24.216], [0.317, 0.449, 19.394], [1.484, 1.402, 24.219], [10.073, 9.186, 20.017], [9.867, 4.816, 20.407], [10.129, 2.542, 18.131], [6.739, 0.107, 23.849], [3.241, 3.887, 22.458], [8.487, 2.771, 22.747], [9.898, 4.972, 18.303], [6.734, 3.888, 22.459], [3.24, 1.36, 22.267], [4.989, 9.458, 24.276], [1.57, 2.007, 18.569], [6.733, 6.61, 22.267], [0.094, 7.589, 18.583], [6.736, 9.138, 22.457], [1.466, 3.765, 16.679], [10.238, 6.609, 22.263], [8.487, 8.022, 22.747], [6.737, 5.356, 23.851], [9.743, 3.643, 16.492], [4.876, 3.207, 20.596], [6.114, 5.276, 16.45], [8.547, 0.101, 20.764], [2.342, 7.131, 19.12], [1.491, 4.209, 24.273], [3.24, 6.61, 22.265], [4.992, 1.4, 24.225], [1.386, 5.566, 20.08], [8.49, 6.648, 24.217], [4.978, 2.04, 18.955], [6.269, 6.341, 19.877], [10.24, 3.885, 22.458], [4.988, 8.02, 22.748], [1.49, 2.771, 22.745], [10.239, 5.357, 23.846], [7.672, 3.861, 16.216], [6.953, 9.458, 20.185], [7.147, 1.791, 18.454], [4.988, 2.77, 22.75], [6.737, 1.362, 22.265], [5.591, 0.864, 12.146], [10.47, 3.632, 14.617], [6.55, 1.346, 14.434], [2.324, 5.395, 15.938], [6.411, 10.085, 16.567], [7.534, 8.533, 17.018], [6.982, 1.557, 16.366], [10.516, 0.143, 15.731], [8.296, 6.718, 17.296], [8.481, 9.67, 18.532], [1.529, 0.881, 16.784], [1.619, 10.272, 12.586], [3.278, 2.329, 15.434], [5.852, 9.243, 13.586], [4.129, 8.868, 16.173], [2.561, 6.878, 17.167], [0.165, 7.542, 14.766], [3.987, 6.046, 19.718], [4.252, 4.801, 15.723], [1.809, 6.468, 14.356], [9.052, 1.529, 16.051], [6.085, 7.233, 16.114]]}, "run_times": ["melt and quench of 2 cells with the learned potential PET-MAD, 64 runs (166 atoms): 2,169 to 5,450 s each on 4 vCPUs (AMD EPYC, Intel Xeon).", "r²SCAN relaxation, 127 runs (166 atoms): 110 to 1,096 s each on 16 vCPUs (AMD EPYC, Intel Xeon).", "HSE06 single point, 4 runs (166 atoms): 696 to 1,161 s each on 16 vCPUs (Intel Xeon)."]}